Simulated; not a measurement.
{"formula": "LiEu4Ti3O12", "space_group": "P-1", "property": "orbital make-up of the electronic states", "method": {"name": "r²SCAN, with Löwdin's projections of the states", "program": "our DFT code", "known_error": "In our tests on 61 crystals, our DFT code and VASP agreed within 0.05 eV on a centre and 1 point on a share nine times in ten, but another choice of orbitals often changes a share by 10 to 60% of itself, and typically moves a centre by 0.1 eV, or by 0.3 for an early metal's d and 0.7 for a metal's p."}, "notes": ["Our DFT code projects the states on free atoms' orbitals, made orthogonal by Löwdin's method, and our own script averages over energy, so counts and shares are approximate.", "A shell's centre is the mean energy of the middle 80% of its filled states, over all its element's atoms, and its marks are the means around their 10% and 90% points. Its count includes its share of the bonds, so a formally empty shell has one too.", "What a shell has below the lowest energy that is counted, as in the 2s bands of N, O and F, is left out, so its count can be short.", "Energies are from the Fermi level, and states are counted down to −12 eV. A shell may have gaps between its marks, so its centre is a mean and needn't be a level. Weight in a distant band can pull a mark far out, and the centre too.", "Densities of states are of both spins, and are converged to about 5%, except beside narrow peaks and in dips. Those at the Fermi level are averaged over about 0.1 eV, so beside a steep edge they take in its tail.", "The rest of the states lies in shells that aren't named, such as most elements' outer s, or in no orbital, as between the atoms. Most metals' empty p shells aren't projected on, so their neighbours' counts and shares take in part of that weight.", "The d shell of Eu is wide enough to take in part of the neighbours' states, so its weight in the filled states and at the Fermi level can be too high.", "These states are calculated without spin–orbit coupling, which would split Eu 4f.", "The remaining notes are on the crystal's structure and ground state.", "r²SCAN can make the volume of a compound of divalent Eu 5% too small. It also binds trivalent Eu too weakly, by about 0.6 eV for each Eu atom beyond its usual error, in our test against measurement.", "r²SCAN can choose the wrong magnetic order in a metal."], "caution": "The crystal's structure or ground state is in some doubt; see the notes after the results.", "values": {"filled_shells": {"Eu 5d": {"electrons_per_atom": 1.1, "centre_eV": -3.9, "lower_mark_eV": -5.3, "upper_mark_eV": -2.2}, "Eu 4f": {"electrons_per_atom": 6.3, "centre_eV": -1.04, "lower_mark_eV": -1.9, "upper_mark_eV": -0.6}, "Ti 3d": {"electrons_per_atom": 2.0, "centre_eV": -4.46, "lower_mark_eV": -5.6, "upper_mark_eV": -2.7}, "O 2p": {"electrons_per_atom": 4.9, "centre_eV": -3.39, "lower_mark_eV": -5.2, "upper_mark_eV": -1.8}}, "states_at_the_fermi_level_per_eV_per_atom": 0.69, "mean_states_per_eV_per_atom_in_ranges_from_the_fermi_level": {"−1.5 to 0 eV": 0.84, "−0.3 to 0 eV": 0.17, "0 to 0.3 eV": 0.5, "0 to 1.5 eV": 0.11}, "shares_at_the_fermi_level_percent": {"Eu 4f": 91, "O 2p": 6, "Ti 3d": 1, "Eu 5d": 1, "the rest": 1}, "states_at_the_fermi_level_per_eV_per_atom_of_its_element": {"Eu 5d": 0.021, "Eu 4f": 3.16, "Ti 3d": 0.034, "O 2p": 0.072}}, "structure": {"cell": {"a": 5.416, "b": 5.551, "c": 7.732, "alpha": 90.39, "beta": 90.53, "gamma": 89.97}, "sites": [["Li", "1a", 0, 0, 0], ["Eu", "2i", 0.0141, 0.4387, 0.2307], ["Eu", "2i", 0.4913, 0.9571, 0.2359], ["Ti", "1b", 0, 0, 0.5], ["Ti", "1e", 0.5, 0.5, 0], ["Ti", "1h", 0.5, 0.5, 0.5], ["O", "2i", 0.0892, 0.9746, 0.7353], ["O", "2i", 0.2129, 0.707, 0.4492], ["O", "2i", 0.2126, 0.6917, 0.0419], ["O", "2i", 0.2927, 0.2118, 0.4528], ["O", "2i", 0.3085, 0.213, 0.0396], ["O", "2i", 0.4157, 0.4819, 0.7448]], "relaxed_in": "r²SCAN", "starting_structure": "a guess, made by putting other elements into another crystal's structure, and relaxing or resizing it with learned potentials"}, "ground_state": {"method": "r²SCAN", "program": "our DFT code", "energy_above_hull_meV_per_atom": 6, "magnetic_order": "ferromagnetic"}, "notes_on_the_results": {"notes": ["Within 1.5 eV of the Fermi level the density of states, per eV and atom and averaged over about 0.1 eV, is highest (2.02) at −0.75 eV. It stays above half of that from −0.88 to −0.58 eV. Unaveraged, it is under 0.002, as in a gap or a very light band, from about +0.12 to +1.17 eV.", "The remaining notes are on the crystal's structure and ground state.", "Its Eu has a moment of about 6 μB, which marks it as trivalent, or nearly so. The real trivalent ion has no moment in its ground state, since its orbital moment, which is left out here, cancels its spin. r²SCAN also puts its one empty majority-spin 4f level at or just above the Fermi level, which closes any real gap or makes it far too narrow.", "The ground state's Fermi level lies less than 0.1 eV above a gap of about 0.4 eV, with 1 electron between them for every 20 atoms, and about 0.2 eV below a gap of about 1.0 eV, with 3 holes between them for every 20 atoms. r²SCAN puts europium's filled 4f states too high, which often closes a gap, and then makes its magnetic order unreliable. In that functional the crystal's electrons nearly fill whole bands, so the real one may well be a semiconductor."]}, "run_times": {"this_property": ["Our DFT code, r²SCAN single point with density of states (20 atoms, 245 k-points, 1,296-point k-mesh for the density of states, spin-polarised): 13 min on 16 vCPUs (Intel Xeon)."]}}